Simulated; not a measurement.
{"formula": "C12H17NS2", "space_group": "P2_1", "property": "Bader charges", "method": {"name": "r²SCAN+rVV10, with Bader's analysis of the density", "program": "our DFT code", "known_error": "In our tests on over 100 crystals, our DFT code's and VASP's mean charges of an element differed by 0.01 e in the median, and by about 0.3 e at most, in perchlorates, where our DFT code's match a calculation with all the electrons."}, "notes": ["Sites are numbered by element in the order of the structure's list, and are given only where an element's atoms differ by 0.05 e or more.", "A Bader charge is not an oxidation state: in a salt it's usually smaller, and in an alloy it also counts how the atoms share the space.", "Our own script averages the atoms' charges, and gives any maximum of the density on a bond between two like atoms of a non-metal or metalloid to those atoms.", "The remaining notes are on the crystal's structure and ground state.", "In a crystal of molecules, the gap in r²SCAN+rVV10 was typically 35 to 45% narrower than by G₀W₀ in our tests."], "values": {"mean_charges_e": {"C": 0.01, "H": 0.07, "N": -1.13, "S": -0.06}, "charges_of_unlike_sites_e": {"C1": 0.37, "C2": -0.1, "C3": -0.09, "C4": 0.36, "C5": -0.05, "C6": -0.02, "C7": -0.09, "C8": -0.05, "C9": -0.06, "C10": -0.09, "C11": -0.05, "C12": -0.01, "H1": 0.42, "H2": 0.02, "H3": 0.03, "H4": 0.02, "H5": 0.04, "H6": 0.09, "H7": 0.05, "H8": 0.04, "H9": 0.02, "H10": 0.01, "H11": 0.04, "H12": 0.04, "H13": 0.07, "H14": 0.04, "H15": 0.06, "H16": 0.07, "H17": 0.05}, "mean_basin_volumes_Å3": {"C": 9.3, "H": 6.3, "N": 13.5, "S": 26.7}}, "structure": {"cell": {"a": 8.618, "b": 5.507, "c": 12.647, "beta": 106.24}, "sites": [["C", "2a", 0.0097, 0, 0.3556], ["C", "2a", 0.0046, 0.3124, 0.7364], ["C", "2a", 0.1479, 0.4546, 0.9596], ["C", "2a", 0.2373, 0.4011, 0.5932], ["C", "2a", 0.2522, 0.7902, 0.8625], ["C", "2a", 0.2741, 0.5633, 0.9133], ["C", "2a", 0.3184, 0.6114, 0.5503], ["C", "2a", 0.3573, 0.8708, 0.8046], ["C", "2a", 0.4112, 0.4294, 0.9123], ["C", "2a", 0.4182, 0.3004, 0.2814], ["C", "2a", 0.4827, 0.0112, 0.1447], ["C", "2a", 0.4881, 0.7295, 0.797], ["H", "2a", 0.0121, 0.2552, 0.5275], ["H", "2a", 0.0495, 0.6686, 0.6795], ["H", "2a", 0.073, 0.656, 0.2944], ["H", "2a", 0.1376, 0.0426, 0.3923], ["H", "2a", 0.1284, 0.2465, 0.7659], ["H", "2a", 0.1228, 0.567, 0.0244], ["H", "2a", 0.1466, 0.897, 0.8635], ["H", "2a", 0.1854, 0.2749, 0.9939], ["H", "2a", 0.2752, 0.2321, 0.5624], ["H", "2a", 0.2839, 0.3973, 0.683], ["H", "2a", 0.2795, 0.7869, 0.5744], ["H", "2a", 0.2876, 0.6075, 0.4604], ["H", "2a", 0.2878, 0.2809, 0.245], ["H", "2a", 0.3361, 0.0428, 0.7613], ["H", "2a", 0.3809, 0.8988, 0.1485], ["H", "2a", 0.4324, 0.2557, 0.954], ["H", "2a", 0.4446, 0.4876, 0.3097], ["N", "2a", 0.0604, 0.419, 0.5579], ["S", "2a", 0.0495, 0.932, 0.1441], ["S", "2a", 0.4618, 0.097, 0.4013]], "relaxed_in": "r²SCAN+rVV10", "starting_structure": "a measured one from the Crystallography Open Database"}, "ground_state": {"method": "r²SCAN+rVV10", "program": "our DFT code", "energy_above_hull_meV_per_atom": 135, "magnetic_order": "none"}, "run_times": {"this_property": ["Our DFT code, r²SCAN+rVV10 single point with Bader charges (64 atoms, 72 k-points): 33 s on 16 vCPUs (AMD EPYC)."]}}